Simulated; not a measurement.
{"material": "amorphous Si₉₁Ca₉ oxynitride with 12% N", "nominal_atomic_percent": {"Ca": 3.21, "N": 7.72, "O": 56.59, "Si": 32.48}, "how_its_cells_were_made": "The learned potential PET-MAD-S 1.6 cooled 6 melts of about 102 atoms (starting temperature 4000 to 4500 K) at 88 to 99 K/ps, with its pressure corrected to DFT's, to 45% of their starting temperature, and then to 300 K in a few ps. VASP, in r²SCAN+rVV10 without spin, then relaxed each glass's atoms and volume at 0 K. Springs kept the hot anions from pairing. So fast a quench leaves more disorder than a real glass has, and the composition may really crystallise or unmix.", "cells": 6, "density": {"method": "The volume that VASP's r²SCAN+rVV10 gave after the learned potential's quench.", "known_error": "It was 4% from the measured density (root mean square) in 45 oxide glasses and dense films.", "caution": "Some of these results are doubtful; see the notes after them.", "g_per_cm3": 2.46, "notes_on_the_results": {"caution": ["In cell 2, 7.7% of the volume lies over 2.2 Å from any atom, where another cell of this glass has 1%. Such holes can put the density, the conductivity and the dielectric constants far under a dense film's."]}}, "thermal_conductivity": {"method": "Calculated by the harmonic theory of Allen and Feldman, in r²SCAN+rVV10 without spin, by our plane-wave PAW DFT code. That relaxed each cell's atoms again at its volume, to 0.003 eV/Å, and found its force constants by perturbation theory, at 500 eV and Γ. They were interpolated to 4×4×4 wavevectors, with the long-ranged forces of the Born charges. A mode's diffusivity sums its couplings to the others by the heat flux, and we gave that sum's delta function a Gaussian's standard deviation of 1.4 to 1.5 meV, which is four spacings of the lower half of the modes. The modes have Bose–Einstein statistics, and the structure is frozen at every temperature. Anharmonicity, the long free paths of sound waves, any electrons' heat and a film's interfaces are left out.", "known_error": "It usually reads low, and it failed its check on films. For about 55 bulk oxide glasses at room temperature, it gave a median 0.8 of the measured value, and 0.65 to 1.1 for eight in ten. About a quarter of those were measured as diffusivities, which we multiplied by our own heat capacities. For 19 oxide and nitride films the median was 0.8 too, but that range was 0.5 to 1.6, and it predicted the changes between one laboratory's films no better than assuming none. In–Zn and In–Ga–Zn oxides read 0.45 to 0.75, and no oxide of Hf or Zr could be checked. Other temperatures are nearly unchecked, and the cold values can be much lower still, as Si₃N₄'s was at 100 K.", "numerical_tests": "In tests on three to fourteen oxide cells each, other k-points, a higher cutoff or HSE06 moved the value at 300 K by under 2%. Twice the atoms moved Al₂O₃'s by 2%, and SiO₂'s by −1 ± 8%. VASP's force constants, with our own sum, agreed within 3% in two cells.", "at_300_k_w_per_m_k": 0.914, "its_standard_error_over_the_cells": 0.02, "by_cell_at_300_k_w_per_m_k": {"1": 0.877, "2": 0.878, "3": 0.903, "4": 1.0, "5": 0.907, "6": 0.912}, "thermal_diffusivity_at_300_k_mm2_per_s": 0.512, "by_temperature_w_per_m_k": {"100 K": 0.436, "150 K": 0.62, "200 K": 0.749, "250 K": 0.843, "300 K": 0.914, "400 K": 1.01, "500 K": 1.07, "600 K": 1.11}}, "minimum_thermal_conductivity": {"method": "Cahill and Pohl's formula, for comparison, with the speeds of sound from Voigt's averages of VASP's r²SCAN+rVV10 elastic constants. For those a learned potential proposed how the ions follow a strain.", "known_error": "For about 75 oxides and nitrides, the value at 300 K was a median 1.0 times the measured one, and 0.7 to 1.6 for eight in ten. Such cells' Young's moduli average about a fifth under the measured ones, so the speeds are probably a tenth low.", "longitudinal_and_transverse_speeds_km_per_s": [6.24, 3.7], "at_300_k_w_per_m_k": 1.1, "at_high_temperature_w_per_m_k": 1.3}, "thermodynamics": {"method": "Our harmonic sums over the same r²SCAN+rVV10 modes of our DFT code, at constant volume.", "known_error": "They weren't checked against measurements. They leave out anharmonicity, expansion, the glass transition and the configurational entropy.", "heat_capacity_j_per_g_k": {"100 K": 0.253, "150 K": 0.403, "200 K": 0.529, "250 K": 0.636, "300 K": 0.726, "400 K": 0.862, "500 K": 0.955, "600 K": 1.02}, "vibrational_entropy_at_300_k_j_per_k_and_mole_of_atoms": 13.9, "zero_point_energy_mev_per_atom": 103.0}, "vibrations": {"method": "Our sums over the same harmonic r²SCAN+rVV10 modes and Allen–Feldman diffusivities of our DFT code, with the cells pooled. A participation ratio is 1 where all atoms share a mode's energy equally.", "known_error": "They weren't checked against measurements. In four cells of various glasses, VASP's wavenumbers agreed within about 5 cm⁻¹ (root mean square). So small a cell describes the lowest band poorly, and overstates a localised mode's participation ratio.", "columns": ["per cent of the modes", "their mean diffusivity in mm²/s", "per cent of the conductivity at 300 K", "their mean participation ratio at Γ", "per cent of the infrared intensity at Γ, by the Born charges of every cell"], "by_wavenumber_per_cm": {"0 to 100": [5.4, 0.914, 16.0, 0.35, 0.3], "100 to 200": [11.6, 0.729, 26.5, 0.42, 0.9], "200 to 300": [12.2, 0.593, 21.0, 0.48, 1.5], "300 to 400": [13.2, 0.479, 16.4, 0.49, 4.0], "400 to 500": [12.0, 0.342, 9.4, 0.46, 10.1], "500 to 600": [5.7, 0.27, 2.9, 0.38, 3.3], "600 to 700": [5.1, 0.317, 2.5, 0.33, 3.4], "700 to 800": [7.3, 0.267, 2.4, 0.3, 6.3], "800 to 900": [6.0, 0.138, 0.8, 0.2, 9.0], "900 to 1000": [4.7, 0.097, 0.3, 0.1, 16.3], "1000 to 1100": [8.4, 0.189, 0.9, 0.21, 30.7], "1100 to 1200": [6.1, 0.272, 0.7, 0.19, 11.0], "1200 to 1300": [2.0, 0.203, 0.1, 0.08, 3.1], "1300 to 1400": [0.1, 0.089, 0.0, 0.02, 0.2]}}, "dielectric_response": {"method": "Perturbation theory in r²SCAN+rVV10 by our DFT code, on a shifted 2×2×2 mesh, with the ions' part from the harmonic modes at Γ. One soft mode can dominate that part in a cell, so these are medians over every cell.", "known_error": "These weren't themselves checked against measurements. In 356 oxide cells both constants were a median 2% above those of a method in VASP, whose static constant erred by about 25% against measured oxides. That one was 1.6 to 1.8 times too high for five of nine films with much La or Zr, and only 0.4 to 0.6 of the four highest measured constants, those of Nb₂O₅, SrTa₂O₆, LaLuO₃ and a bismuth borate.", "electronic_dielectric_constant": 2.43, "static_dielectric_constant": 5.35, "mean_born_charges_e": {"Ca": 2.34, "N": -1.94, "O": -1.69, "Si": 3.17}}, "run_times": ["r²SCAN+rVV10 relaxation, perturbation theory with a field and Allen–Feldman sums in our DFT code, 6 runs (101 to 104 atoms): 408 to 482 s each on 16 vCPUs (AMD EPYC)."]}